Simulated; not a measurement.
{"formula": "PtInGa2", "space_group": "Cmcm", "property": "electric field gradients and quadrupole couplings", "method": {"name": "r²SCAN", "program": "dft", "known_error": "These runs use's own PAW data, which differ from the ground state's."}, "notes": ["The gradients are for atoms at rest. Vzz is the tensor's principal value of largest size. A coupling is the size of eQVzz/h, for the isotope's tabulated quadrupole moment Q (Stone, IAEA, INDC(NDS)-0833, 2021).", "Spin–orbit coupling is left out, which can move the gradients at and beside Pt and In. In our tests it moved some heavy elements' by next to nothing, and Bi's in Bi₂Se₃ by over half.", "We haven't compared a gradient at Pt with measurement, so the known error doesn't cover it."], "caution": "Some of these results are doubtful; see the notes after them.", "structure": {"cell": {"a": 3.891, "b": 9.246, "c": 8.028}, "sites": [["Pt", "4c", 0, 0.2145, 0.25], ["In", "4c", 0, 0.9278, 0.25], ["Ga", "8f", 0, 0.3605, 0.5409]], "relaxed_in": "r²SCAN", "starting_structure": "a calculated one from the Alexandria database"}, "values": {"sites": {"Pt": {"Vzz_1e21_V_per_m2": -9.71, "asymmetry": 0.88, "Vzz_axis": "along c"}, "In": {"Vzz_1e21_V_per_m2": 20.5, "asymmetry": 0.88, "isotope": "115In", "quadrupole_coupling_size_MHz": 383, "highest_NQR_line_MHz": 59.6}, "Ga": {"Vzz_1e21_V_per_m2": -1.52, "asymmetry": 0.15, "isotope": "69Ga", "quadrupole_coupling_size_MHz": 6.3, "highest_NQR_line_MHz": 3.16}}}, "ground_state": {"method": "r²SCAN", "program": "dft", "energy_above_hull_meV_per_atom": 44, "magnetic_order": "none"}, "notes_on_the_results": {"notes": ["By Löwdin's projections in the DFT code, Pt's d orbitals hold 8.97 electrons, and dxy + dx²−y² − (dxz + dyz)/2 − dz² is +0.02, with z along the axis of Vzz. These counts move charge from anions to cations, so they compare only between sites with like neighbours, and to about 0.03 electron. A positive imbalance makes Vzz more positive, but uneven p orbitals, which aren't counted, often outweigh it.", "The gradient at Pt is what is left of large parts that cancel.", "At In and Ga, a coarser mesh of k-points may change the gradient by up to a quarter, or by 0.04 × 10²¹ V/m² where it is small.", "Where the asymmetry is near 1, Vzz's sign and axis say little."]}, "run_times": {"this_property": ["r²SCAN single point with electric field gradients (8 atoms, 2,880 k-points): 60 s on 4 vCPUs (Intel Xeon).", "r²SCAN single point with electric field gradients on a coarser k-mesh as a check (8 atoms, 1,280 k-points): 80 s on 4 vCPUs (Intel Xeon).", "r²SCAN single point (8 atoms, 640 k-points): 34 s on 4 vCPUs (AMD EPYC).", "Together these used 12 vCPU-minutes."]}}